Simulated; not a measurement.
{"formula": "Ti2Ni2AlBi", "space_group": "I-42d", "property": "relaxed structure and formation energy", "method": {"name": "r²SCAN", "program": "dft", "known_error": "On alloys and other crystals with few anions or none in our tests, it missed measured formation enthalpies by 0.05 eV per atom and volumes by 1.5% on average. Its competing phases and elements may have used any of our builds. Put on one zero, their energies agreed within 0.13 meV per atom in nine of ten, but about one magnetic run in fifty ended in another state."}, "notes": ["A learned potential took the relaxation's first steps, and DFT finished it. No distortion of lower symmetry was looked for, except any that an order of spins or orbitals brings, so the crystal may be unstable against one.", "The values with spin–orbit coupling rest on a further run, with no atom moved. All the others leave it out. In our tests on four compounds of Pb, formation energies lay 0.12 eV per atom below measured enthalpies on average without the coupling, and 0.03 below with it.", "The hull is built from a list of measured and predicted phases of these elements, in the same method. Most of those were relaxed by a learned potential and then loosely by DFT, which in a few left the potential's cell as it was.", "In our tests the cohesive energies of 22 transition metals missed by 0.4 eV per atom on average, and a compound carries its elements' errors in proportion.", "Without spin–orbit coupling, which lowers free atoms of Tl, Pb, Bi and Po, the cohesive energy is too high.", "Our list of phases has no other structure of this formula, so none was compared.", "Without spin–orbit coupling, the gap in r²SCAN of a compound of Pb, Bi or Po can be far wider than the real one, as it is in PbTe and Bi₂Te₃."], "caution": "Some of these results are doubtful; see the notes after them.", "values": {"formation_energy_eV_per_atom": -0.454, "energy_above_hull_meV_per_atom": 49, "cohesive_energy_eV_per_atom": 4.55, "band_gap_eV": 0.6, "gap_is_direct": true, "least_direct_gap_eV": 0.6, "density_g_per_cm3": 7.37, "volume_Å3_per_atom": 16.87, "magnetic_order": "none", "formation_energy_with_spin_orbit_eV_per_atom": -0.432, "band_gap_with_spin_orbit_eV": 0.59, "least_direct_gap_with_spin_orbit_eV": 0.59, "dimensions_of_bonding": 3, "is_polar": false, "nearest_neighbours_Å": {"Ti–Ni": 2.42, "Ni–Al": 2.48, "Ni–Bi": 2.61}, "neighbours": {"Ti": "4 Ni (2 at 2.42 and 2 at 2.67 Å), 3 Al (1 at 2.83 and 2 at 2.94 Å) and 3 Bi (2 at 2.94 and 1 at 3.04 Å)", "Ni": "4 Ti (2 at 2.42 and 2 at 2.67 Å), 2 Al at 2.48 Å and 2 Bi at 2.61 Å", "Al": "4 Ni at 2.48 Å and 6 Ti (2 at 2.83 and 4 at 2.94 Å)", "Bi": "4 Ni at 2.61 Å and 6 Ti (4 at 2.94 and 2 at 3.04 Å)"}, "lowest_mixture_of_other_formulas": [{"formula": "Ni2TiAl", "space_group": "Fm-3m", "share_of_atoms": 0.667, "formation_energy_eV_per_atom": -0.636, "structure_is_from": "the Materials Project"}, {"formula": "Ti8Bi9", "space_group": "P4/nmm", "share_of_atoms": 0.218, "formation_energy_eV_per_atom": -0.227, "structure_is_from": "the Materials Project"}, {"formula": "Ti5Bi4", "space_group": "I4/m", "share_of_atoms": 0.115, "formation_energy_eV_per_atom": -0.259, "structure_is_from": "Alexandria"}], "energy_above_that_mixture_meV_per_atom": 49}, "structure": {"cell": {"a": 5.872, "c": 11.739}, "sites": [["Ti", "8c", 0, 0, 0.2409], ["Ni", "8d", 0.2318, 0.25, 0.125], ["Al", "4a", 0, 0, 0], ["Bi", "4b", 0, 0, 0.5]], "relaxed_in": "r²SCAN", "before_relaxation": {"source": "a calculated one from the Open Quantum Materials Database", "space_group": "I-42d", "cell": {"a": 5.904, "c": 11.809}, "sites": [["Ti", "8c", 0, 0, 0.2409], ["Ni", "8d", 0.2292, 0.25, 0.125], ["Al", "4a", 0, 0, 0], ["Bi", "4b", 0, 0, 0.5]]}}, "notes_on_the_results": {"notes": ["With a gap as narrow as this crystal's, r²SCAN can put the wrong valley lowest, as it does in Ge.", "The formation energy is relative to ω-Ti (lower in r²SCAN than its usual form), ferromagnetic fcc Ni, fcc Al and rhombohedral Bi.", "No moments survive from a start with parallel spins.", "The band gap is direct, at Γ.", "Spin–orbit coupling changes the gap by at most a third, and on average narrows the direct gaps by under a third of the least one, so the bands are taken not to be inverted by it."]}, "run_times": {"relaxation_and_ground_state": ["The learned potential PET-OMat, first guess at the structure, which DFT may not use (12 atoms): 12 s on 4 vCPUs (AMD EPYC).", "r²SCAN single point, 4 runs (12 atoms): from 8 s (75 k-points) to 20 s (75 k-points, spin-polarised) on 4 vCPUs (AMD EPYC), summing to 62 s.", "r²SCAN relaxation (12 atoms, 5×5×5 k-mesh, 5 steps): 24 s on 4 vCPUs (AMD EPYC).", "r²SCAN single point with band energies, 2 runs (12 atoms, 147 k-points): 9 s (bands at 3 k-points) and 17 s (bands at 70 k-points) on 4 vCPUs (AMD EPYC).", "r²SCAN+SOC single point with band energies, 2 runs (12 atoms, 75 k-points): 12 s (bands at 9 k-points) and 22 s (with a search for the band edges over many further k-points) on 16 vCPUs (AMD EPYC).", "Together these used 17 vCPU-minutes."]}}